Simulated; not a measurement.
{"formula": "K2MgMnF6", "space_group": "Fm-3m", "property": "refractive index and optical absorption", "method": {"name": "r²SCAN+U by independent particles, moved to HSE06's gap, without excitons, local fields, phonons or spin–orbit coupling", "program": "dft", "known_error": "We have no test on magnets, and in our tests on 54 other crystals with direct gaps over 1.2 eV, it missed the refractive index measured below the gap by 3% on average."}, "notes": ["In a magnet one shift for all transitions is crude, and those within an ion's own shell, which colour many such crystals, are missing.", "The onsets share the error of HSE06's gap. We have no test on such salts of divalent manganese, and in our tests on ten ionic halides without moments, to which it gave 4 to 6 eV, HSE06 was 1.1 to 2.6 eV narrower than the measured band gap.", "The remaining notes are on the crystal's structure and ground state.", "In our tests on five chlorides and bromides, the gap in r²SCAN with a U was up to 1.5 eV too narrow. We have tested no fluoride, whose gap may be several eV too narrow.", "r²SCAN+U can choose the wrong magnetic order, or give one to a crystal that really has none."], "structure": {"cell": {"a": 8.168}, "sites": [["K", "8c", 0.25, 0.25, 0.25], ["Mg", "4a", 0, 0, 0], ["Mn", "4b", 0.5, 0.5, 0.5], ["F", "24e", 0.2424, 0, 0]], "relaxed_in": "r²SCAN+U (U = 1.7 eV on Mn)", "starting_structure": "a calculated one from the Alexandria database"}, "values": {"refractive_index_at_long_wavelengths": 1.44, "electronic_permittivity": 2.07, "refractive_index_at_589_nm": 1.45, "abbe_number": 100, "onset_of_direct_absorption_at_1_per_μm_eV": 7.64, "onset_above_band_gap_eV": 1.92, "onset_of_direct_absorption_at_10_per_μm_eV": 9.16, "direct_absorption_at_589_nm_per_μm": 0, "efficiency_of_an_ideal_solar_cell_0.5_μm_thick_by_direct_absorption_percent": 0.0}, "ground_state": {"method": "r²SCAN+U", "program": "dft", "energy_above_hull_meV_per_atom": 1, "magnetic_order": "antiferromagnetic"}, "notes_on_the_results": {"notes": ["Every transition is moved up by 1.05 eV, which makes the least direct gap 5.72 eV, as in HSE06. That is also its band gap.", "The transition across r²SCAN+U's least direct gap is forbidden or nearly so: its Kane energy 2|p|²/m is under 0.01 eV. No transition at that point up to 3.0 eV higher has a mean Kane energy of 1 eV.", "Direct absorption that is under 1 per μm, but can still matter in a thick piece, begins at the least direct gap of 5.72 eV.", "Some polarisation reaches 1 per μm at 7.41 eV, and at 7.76 eV all of them do, a spread of 0.35 eV.", "Up to 13 eV, the mean ε₂, smoothed by 0.1 eV, has peaks of 1.3 at 10.2 eV, 1.1 at 11.2 eV and 2.3 at 12.7 eV."]}, "run_times": {"this_property": ["HSE06 single point (20 atoms, 32 k-points, spin-polarised): 35 s on 16 vCPUs (Intel Xeon).", "r²SCAN+U single point with independent-particle optics (20 atoms, 216 k-points, 155 bands, k·p interpolation between the k-points, spin-polarised): 31 s on 16 vCPUs (AMD EPYC).", "r²SCAN+U single point with independent-particle optics (20 atoms, 216 k-points, 1 k-point for the optics, 48 empty bands, spin-polarised): 46 s on 16 vCPUs (Intel Xeon).", "Together these used 30 vCPU-minutes."]}}